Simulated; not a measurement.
{"formula": "SrNbO2N", "space_group": "Ima2", "property": "relaxed structure and formation energy", "method": {"name": "r²SCAN", "program": "dft", "known_error": "On oxides and halides in our tests, it missed measured formation enthalpies by 0.07 eV per atom and volumes by 1% on average. Its competing phases and elements may have used one too. Put on one zero, their energies agreed within 0.13 meV per atom in nine of ten, but about one magnetic run in fifty ended in another state."}, "notes": ["The hull is built from a list of measured and predicted phases of these elements, in the same method. Most of those were relaxed by a learned potential and then loosely by DFT, which in a few left the potential's cell as it was.", "In our tests the cohesive energies of 22 transition metals missed by 0.4 eV per atom on average, and a compound carries its elements' errors in proportion.", "A label such as O1 counts that element's sites, in the structure's order.", "The formation energy is relative to fcc Sr (ferromagnetic in r²SCAN, unlike the real metal; the moments lower that metal by about 8 meV per Sr atom), bcc Nb, O₂ molecules and N₂ molecules."], "values": {"formation_energy_eV_per_atom": -2.544, "energy_above_hull_meV_per_atom": 10, "cohesive_energy_eV_per_atom": 6.28, "band_gap_eV": 0.86, "gap_is_direct": false, "least_direct_gap_eV": 0.89, "density_g_per_cm3": 5.71, "volume_Å3_per_atom": 13.18, "magnetic_order": "none", "dimensions_of_bonding": 3, "is_polar": true, "nearest_neighbours_Å": {"Nb–O": 1.94, "Nb–N": 1.96, "Sr–O": 2.57}, "neighbours": {"Sr": "8 O (3 at 2.57, 2 at 2.88 and 3 at 3.17 Å) and 4 N (2 at 2.80 and 2 at 2.91 Å) [SrO₈N₄ cuboctahedron]", "Nb": "4 O (1 at 1.94, 2 at 2.12 and 1 at 2.15 Å) and 2 N at 1.96 Å [NbO₄N₂ octahedron, uneven bonds, angles 84 to 96°]", "O1": "2 Nb at 2.12 Å (159° apart) and 4 Sr (2 at 2.57 and 2 at 3.17 Å)", "O2": "2 Nb at 1.94 and 2.15 Å (162° apart) and 4 Sr (1 at 2.57, 2 at 2.88 and 1 at 3.17 Å)", "N": "2 Nb at 1.96 Å (175° apart) and 4 Sr (2 at 2.80 and 2 at 2.91 Å)"}, "shortest_distances_of_other_pairs_Å": {"Sr–Nb": 3.43, "Nb–Nb": 3.93}, "lowest_mixture_of_other_formulas": [{"formula": "Sr2NbO3N", "space_group": "Cmcm", "share_of_atoms": 0.467, "formation_energy_eV_per_atom": -2.696, "structure_is_from": "OQMD"}, {"formula": "Sr5Nb4O15", "space_group": "P-3c1", "share_of_atoms": 0.32, "formation_energy_eV_per_atom": -3.215, "structure_is_from": "the Materials Project"}, {"formula": "Nb3N5", "space_group": "Cmcm", "share_of_atoms": 0.213, "formation_energy_eV_per_atom": -1.075, "structure_is_from": "the Materials Project"}], "energy_above_that_mixture_meV_per_atom": -28}, "measured": ["Measured on SrNbO2N (alloy, I4/mcm): band gap 1.9 eV (optical absorption edge).", "Measured on SrNbO2N (perovskite, I4/mcm): band gap 1.8 eV (powder, UV-vis diffuse reflectance spectroscopy).", "Measured on SrNbO2N (phase not stated): band gap 1.8 eV."], "structure": {"cell": {"a": 5.705, "b": 5.731, "c": 8.059}, "sites": [["Sr", "4b", 0.25, 0.2464, 0], ["Nb", "4b", 0.25, 0.7353, 0.2469], ["O", "4a", 0, 0, 0.1993], ["O", "4b", 0.25, 0.6947, 0.9823], ["N", "4a", 0, 0, 0.7576]], "relaxed_in": "r²SCAN", "before_relaxation": {"source": "a calculated one from the Open Quantum Materials Database", "space_group": "C2", "cell": {"a": 8.04, "b": 8.042, "c": 5.728, "beta": 134.32}, "sites": [["Sr", "4c", 0.2472, 0, 0.0001], ["Nb", "4c", 0.2354, 0.2512, 0.4837], ["O", "2a", 0, 0.7807, 0], ["O", "2b", 0, 0.8132, 0.5], ["O", "4c", 0.1911, 0.5124, 0.477], ["N", "2a", 0, 0.2526, 0], ["N", "2b", 0, 0.2193, 0.5]]}}, "notes_on_the_results": {"notes": ["DFT reaches this structure both by itself and after a learned potential has taken the relaxation's first steps. No distortion of lower symmetry was looked for, except any that an order of spins or orbitals brings, so the crystal may be unstable against one.", "The crystal's relaxation began in space group C2 with 10 atoms in the primitive cell, and ended within 0.03 Å of the higher symmetry of space group Ima2.", "Through its 8 O and 4 N, Sr shares faces with 6 Sr and 8 Nb, and corners with 12 Sr. Through its 4 O and 2 N, Nb shares faces with 8 Sr, and corners with 6 Nb (Nb–N/O–Nb 159 to 175°).", "The crystal lies 10 meV per atom above another structure of this formula, one from OQMD in space group Ima2 too but with its atoms arranged differently. That structure has a formation energy of −2.554 eV per atom and 13.5 Å³ per atom, and is listed with 10 atoms in its primitive cell. On its own mesh of k-points, that structure's gap is 1.9 eV in r²SCAN.", "No moments survive from a start with parallel spins.", "The band gap is indirect, from a point near k = (0, 0, 0.38) to Γ. At their nearest, the two edges' k-points lie 0.29 Å⁻¹ apart. The least direct gap lies at a point near k = (0, 0, 0.2). Here k is in the reciprocal axes of the conventional cell.", "At its size, the gap in r²SCAN is typically 20 to 40% too narrow, by our tests, and can be under half the real one."]}, "run_times": {"relaxation_and_ground_state": ["The learned potential PET-MAD, first guess at the structure, which DFT may not use (10 atoms): 18 s on 4 vCPUs (AMD EPYC).", "r²SCAN single point, 4 runs (10 atoms): from 14 s (4×4×4 k-mesh, spin-polarised) to 33 s (384 k-points) on 4 vCPUs (AMD EPYC), summing to 94 s.", "r²SCAN relaxation, 2 runs (10 atoms): 12 s (300 k-points, 2 steps) and 17 s (5×5×5 k-mesh, 11 steps) on 16 vCPUs (AMD EPYC).", "r²SCAN relaxation (10 atoms, 4×4×4 k-mesh, 6 steps): 13 s on 4 vCPUs (AMD EPYC).", "r²SCAN single point with band energies (10 atoms, 192 k-points, bands at 283 k-points): 18 s on 16 vCPUs (AMD EPYC).", "r²SCAN single point with band energies (10 atoms, 192 k-points, bands at 22 k-points): 16 s on 4 vCPUs (AMD EPYC).", "Together these used 22 vCPU-minutes."]}}